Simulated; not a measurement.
{"material": "VPt₃ on β-Ga₂O₃(100)", "family": "contacts to zinc oxide and gallium oxide", "design": {"semiconductor": "beta-Ga2O3", "face": "(100)", "contact": "VPt3"}, "name": "VPt₃ on β-Ga₂O₃(100)", "semiconductor": "beta-Ga2O3", "semiconductor_face": "(100)", "contact": "VPt3", "contact_structure": "relaxed from COD 2311011", "contact_space_group": "I4/mmm", "spin": "none, so any magnetic order is left out", "terminating_element": null, "segregated_element": null, "method": "Periodic cells of alternating semiconductor and contact, each with two interfaces and its own orientation of the contact, which takes the strain. The learned potential PET-MAD chose each cell's endings and arrangement. The DFT code then relaxed all but the semiconductor's middle in r²SCAN (PAW, 480 eV). A barrier joins r²SCAN's Fermi level to the bulk's HSE06 band edges through the electrostatic potential in that middle. It and the interface energy are means of the cell's two interfaces. The interface energy is against the bulk semiconductor and the strained contact, whose strain energy is the learned potential's, at the chemical potentials given, which are in the middle of any range that is left free, and against the pure element for any added atoms. That with no reservoir has each cell at the potentials that favour it least, of those that the two crystals allow. A relaxation has settled once its forces are under 0.12 eV/Å and the next step promises under 0.03 eV, or once they are under 0.35 eV/Å and two steps have gained under 0.03 eV.", "check_against_measurements": {"summary": "This method failed its comparison with measurements on such contacts. Against published electron barriers of 28 contacts on ZnO and β-Ga₂O₃, it was 0.57 eV off (root mean square), and 0.28 eV too low on average. The difference between two contacts was 0.75 eV off, which is worse than the 0.25 eV of predicting none, as it makes barriers vary with the metal far more than measured ones do. Compounds and interface energies are unchecked. That comparison came before the search was made to favour stoichiometric faces, and a rerun of most of its cases was still worse than predicting none. The calculated gaps of ZnO and β-Ga₂O₃ are only 2.50 and 4.19 eV, against a measured 3.35 (as quoted in Allen's thesis, University of Canterbury, 2008) and 4.88 (as quoted by Mock et al., Physical Review B 96, 245205, 2017), so hole barriers are probably too low. So these values are this method's, and aren't known to be a real contact's.", "properties": {}}, "notes": ["every interface is clean and at 0 K; the search lets the outer 3 to 4 Å of each crystal mix, which for a reactive metal can take up most or all of the contact, as that may be only 11 Å thick", "the search is short and can miss the lowest arrangement, and the barriers have no image lowering or band bending", "the k-mesh is shifted to leave out the zone's centre, so states at a band's very edge aren't sampled; a negative barrier means that the Fermi level lies in the band, and its size is rough", "in choosing the cells, any more or less O than a stoichiometric face has was priced at whichever end of the semiconductor's range of chemical potentials favours it least"], "caution": "Some of these results are doubtful; see the notes after them.", "electron_barrier_eV": 0.83, "hole_barrier_eV": 3.36, "hse06_band_gap_eV": 4.19, "interface_energy_J_per_m2": 1.9, "interface_energy_with_no_reservoir_J_per_m2": 2.1, "values_are": "means over the cells", "cells_without_a_result": 0, "barrier_standard_error_eV": 0.25, "barrier_standard_error_is": "from these cells' scatter", "chemical_potentials_against_the_elements_eV": {"Ga": -2.61, "O": -1.74, "V": -0.98, "Pt": -0.33}, "cells": [{"contact_face": "(112)", "contact_strains_percent": [6.3, -4.5], "area_angstrom2": 52.9, "formula": "Ga50O75Pt34V12", "electron_barrier_eV": 1.08, "hole_barrier_eV": 3.11, "interface_energy_J_per_m2": 1.87, "rough_electron_barriers_at_the_semiconductors_upper_and_lower_faces_from_the_field_in_its_middle_eV": [1.16, 1.0], "k_mesh": [6, 4, 1], "largest_force_eV_per_angstrom": 0.083, "relaxation_settled": true, "thickest_mixed_layer_angstrom": 0.0, "contact_atoms": 46, "contact_atoms_over_3.6_angstrom_from_the_semiconductors": 31, "structure_from_the_learned_potential": {"lattice_angstrom": [[0.0, 5.808, 0.0], [-9.115, 0.0, 0.0], [-3.851, -0.889, 39.317]], "species": ["V", "Pt", "Pt", "V", "Pt", "Pt", "Pt", "Pt", "Pt", "Pt", "Pt", "Pt", "V", "V", "Ga", "O", "O", "O", "O", "Ga", "O", "O", "Ga", "Ga", "Ga", "Ga", "O", "O", "O", "O", "O", "O", "Ga", "Ga", "Ga", "Ga", "Ga", "Ga", "O", "O", "O", "O", "O", "O", "O", "O", "O", "O", "O", "O", "Ga", "Ga", "Ga", "Ga", "Ga", "Ga", "O", "O", "O", "O", "O", "O", "Ga", "Ga", "Ga", "Ga", "Ga", "Ga", "O", "O", "O", "O", "O", "O", "O", "O", "O", "O", "O", "O", "Ga", "Ga", "Ga", "Ga", "Ga", "Ga", "O", "O", "O", "O", "O", "O", "Ga", "Ga", "Ga", "Ga", "Ga", "Ga", "O", "O", "O", "O", "O", "O", "O", "O", "O", "O", "O", "O", "Ga", "Ga", "Ga", "Ga", "Ga", "Ga", "O", "O", "O", "O", "O", "O", "Ga", "Ga", "Ga", "Ga", "O", "O", "Ga", "Ga", "O", "O", "O", "O", "O", "Ga", "O", "O", "Ga", "V", "V", "Pt", "Pt", "Pt", "Pt", "Pt", "Pt", "Pt", "Pt", "Pt", "Pt", "V", "Pt", "V", "Pt", "V", "V", "Pt", "Pt", "Pt", "Pt", "Pt", "Pt", "V", "V", "Pt", "Pt", "Pt", "Pt", "Pt", "Pt"], "cartesian_positions_angstrom": [[-5.948, 2.192, -15.709], [-1.441, 5.225, -15.494], [-8.159, 3.699, -15.534], [-1.306, 2.032, -15.438], [-8.003, 0.574, -15.707], [-3.749, 3.574, -15.271], [-3.814, 0.732, -15.211], [-6.149, 3.697, -13.723], [-6.136, 0.527, -13.738], [-1.701, 3.523, -13.424], [-8.558, 2.029, -13.431], [-1.768, 0.681, -13.223], [-8.432, 5.02, -13.223], [-4.043, 4.941, -13.085], [-6.02, 2.18, -11.891], [-8.17, 4.736, -11.422], [-4.127, 4.578, -11.296], [-4.456, 1.704, -11.004], [-1.595, 1.495, -11.02], [-0.052, 2.917, -10.902], [-7.576, 1.804, -10.896], [-1.562, 4.109, -10.853], [-3.023, 2.903, -10.723], [-7.649, 0.142, -10.064], [-4.534, 0.117, -10.018], [-1.533, 5.748, -9.979], [-6.101, 5.743, -9.137], [-0.003, 0.072, -8.995], [-3.056, 0.052, -8.969], [-9.106, 2.927, -8.966], [-6.039, 2.873, -8.916], [-3.052, 2.906, -8.852], [-7.54, 2.926, -7.933], [-1.486, 2.932, -7.85], [-4.613, 2.932, -7.832], [-6.091, 5.741, -7.042], [-9.098, 5.751, -7.027], [-3.047, 5.746, -7.013], [-7.598, 4.535, -7.022], [-1.51, 4.554, -7.011], [-4.566, 4.555, -6.976], [-7.595, 1.334, -6.918], [-1.508, 1.346, -6.893], [-4.563, 1.321, -6.884], [-3.026, 0.156, -5.051], [0.001, 0.154, -5.057], [-6.087, 0.154, -5.056], [-3.038, 2.77, -4.931], [0.0, 2.77, -4.931], [-6.076, 2.77, -4.931], [-1.519, 1.561, -4.864], [-7.596, 1.561, -4.864], [-4.557, 1.561, -4.864], [-3.038, 4.38, -4.054], [0.0, 4.38, -4.054], [-6.076, 4.38, -4.054], [-1.519, 4.423, -3.02], [-7.596, 4.423, -3.02], [-4.557, 4.423, -3.02], [-1.519, 1.426, -2.931], [-7.596, 1.426, -2.931], [-4.557, 1.426, -2.931], [0.0, 1.469, -1.897], [-6.076, 1.469, -1.897], [-3.038, 1.469, -1.897], [-1.519, 4.288, -1.087], [-7.596, 4.288, -1.087], [-4.557, 4.288, -1.087], [0.0, 3.079, -1.02], [-6.076, 3.079, -1.02], [-3.038, 3.079, -1.02], [0.0, 5.69, -0.913], [-6.076, 5.69, -0.913], [-3.038, 5.69, -0.913], [-1.519, 4.504, 0.913], [-7.596, 4.504, 0.913], [-4.557, 4.504, 0.913], [-1.519, 1.308, 1.02], [-7.596, 1.308, 1.02], [-4.557, 1.308, 1.02], [0.0, 0.099, 1.087], [-6.076, 0.099, 1.087], [-3.038, 0.099, 1.087], [-1.519, 2.918, 1.897], [-7.596, 2.918, 1.897], [-4.557, 2.918, 1.897], [0.0, 2.961, 2.931], [-6.076, 2.961, 2.931], [-3.038, 2.961, 2.931], [0.0, 5.772, 3.02], [-6.076, 5.772, 3.02], [-3.038, 5.772, 3.02], [-7.596, 0.006, 4.054], [-4.557, 0.006, 4.054], [-1.519, 0.006, 4.054], [0.0, 2.826, 4.864], [-6.076, 2.826, 4.864], [-3.038, 2.826, 4.864], [-7.596, 1.616, 4.931], [-4.557, 1.616, 4.931], [-1.519, 1.616, 4.931], [-7.607, 4.23, 5.053], [-4.56, 4.231, 5.059], [-1.505, 4.232, 5.057], [-3.021, 3.05, 6.87], [-6.104, 3.045, 6.877], [-9.102, 3.036, 6.898], [-6.106, 5.633, 6.962], [-3.02, 5.628, 6.975], [-9.107, 5.657, 7.015], [-4.566, 4.448, 7.044], [-1.503, 4.436, 7.053], [-7.611, 4.432, 7.051], [-2.989, 1.448, 7.792], [-6.104, 1.443, 7.793], [0.002, 1.46, 7.884], [-4.55, 1.429, 8.752], [-1.519, 1.533, 8.907], [-7.581, 1.474, 8.927], [-4.598, 4.288, 8.98], [-1.49, 4.352, 9.02], [-7.617, 4.326, 9.058], [-3.055, 4.338, 9.989], [-6.096, 4.207, 10.063], [-9.118, 4.48, 10.095], [-4.464, 1.432, 10.612], [-3.056, 0.153, 10.865], [-6.001, 2.553, 10.892], [-1.608, 1.484, 10.866], [-7.528, 1.399, 10.848], [-3.107, 2.746, 10.935], [-0.009, 0.341, 10.952], [-5.863, 0.048, 11.023], [-0.211, 2.924, 11.22], [-7.458, 4.345, 12.185], [-6.102, 5.347, 12.877], [-2.011, 1.3, 12.92], [-7.208, 1.304, 13.008], [-8.904, 3.608, 12.965], [-2.293, 1.096, 14.489], [-6.909, 1.477, 14.679], [-4.702, 5.702, 14.86], [-2.336, 4.319, 14.889], [-4.513, 2.666, 14.913], [-0.004, 5.575, 14.956], [-6.835, 3.991, 15.025], [-0.209, 2.622, 15.102], [-2.94, 2.716, 17.126], [-7.504, 5.614, 17.14], [-3.201, 5.544, 17.236], [-5.312, 1.391, 17.177], [-5.353, 3.986, 17.111], [-7.722, 2.69, 17.315], [-0.805, 4.314, 17.109], [-0.788, 1.073, 17.214], [-3.796, 1.336, 19.327], [-8.366, 1.111, 19.384], [-8.338, 4.306, 19.405], [-3.809, 3.983, 19.405], [-5.997, 5.636, 19.364], [-1.604, 5.582, 19.459], [-6.184, 2.658, 19.519], [-1.395, 2.691, 19.332], [-2.263, 3.984, 21.533], [-6.799, 4.277, 21.662], [-6.849, 1.11, 21.758], [-2.228, 1.388, 21.56], [-4.639, 2.715, 21.718], [0.134, 2.779, 21.65], [-4.452, 5.616, 21.532], [-0.065, 5.479, 21.755]]}, "structure_relaxed_in_r2scan": {"lattice_angstrom": [[0.0, 5.808, 0.0], [-9.115, 0.0, 0.0], [-3.569, -0.974, 39.15]], "species": ["V", "Pt", "Pt", "V", "Pt", "Pt", "Pt", "Pt", "Pt", "Pt", "Pt", "Pt", "V", "V", "Ga", "O", "O", "O", "O", "Ga", "O", "O", "Ga", "Ga", "Ga", "Ga", "O", "O", "O", "O", "O", "O", "Ga", "Ga", "Ga", "Ga", "Ga", "Ga", "O", "O", "O", "O", "O", "O", "O", "O", "O", "O", "O", "O", "Ga", "Ga", "Ga", "Ga", "Ga", "Ga", "O", "O", "O", "O", "O", "O", "Ga", "Ga", "Ga", "Ga", "Ga", "Ga", "O", "O", "O", "O", "O", "O", "O", "O", "O", "O", "O", "O", "Ga", "Ga", "Ga", "Ga", "Ga", "Ga", "O", "O", "O", "O", "O", "O", "Ga", "Ga", "Ga", "Ga", "Ga", "Ga", "O", "O", "O", "O", "O", "O", "O", "O", "O", "O", "O", "O", "Ga", "Ga", "Ga", "Ga", "Ga", "Ga", "O", "O", "O", "O", "O", "O", "Ga", "Ga", "Ga", "Ga", "O", "O", "Ga", "Ga", "O", "O", "O", "O", "O", "Ga", "O", "O", "Ga", "V", "V", "Pt", "Pt", "Pt", "Pt", "Pt", "Pt", "Pt", "Pt", "Pt", "Pt", "V", "Pt", "V", "Pt", "V", "V", "Pt", "Pt", "Pt", "Pt", "Pt", "Pt", "V", "V", "Pt", "Pt", "Pt", "Pt", "Pt", "Pt"], "cartesian_positions_angstrom": [[-5.938, 2.224, -15.655], [-1.46, 5.276, -15.49], [-8.23, 3.743, -15.481], [-1.323, 2.062, -15.372], [-8.055, 0.641, -15.676], [-3.755, 3.65, -15.271], [-3.83, 0.744, -15.217], [-6.181, 3.734, -13.71], [-6.172, 0.518, -13.736], [-1.739, 3.593, -13.397], [-8.635, 2.04, -13.392], [-1.858, 0.732, -13.229], [-8.423, 5.096, -13.189], [-4.066, 4.984, -13.05], [-6.012, 2.147, -11.926], [-8.194, 4.76, -11.392], [-4.12, 4.587, -11.275], [-4.461, 1.704, -10.974], [-1.617, 1.49, -10.983], [-0.042, 2.903, -10.916], [-7.551, 1.821, -10.86], [-1.57, 4.089, -10.846], [-3.024, 2.881, -10.692], [-7.65, 0.153, -10.048], [-4.537, 0.114, -9.994], [-1.536, 5.733, -9.978], [-6.103, 5.757, -9.096], [-0.011, 0.07, -8.976], [-3.054, 0.039, -8.945], [-9.109, 2.931, -8.95], [-6.034, 2.894, -8.878], [-3.053, 2.913, -8.819], [-7.547, 2.934, -7.93], [-1.482, 2.935, -7.844], [-4.61, 2.94, -7.807], [-6.092, 5.74, -7.043], [-9.101, 5.753, -7.027], [-3.043, 5.746, -7.008], [-7.603, 4.537, -6.993], [-1.509, 4.55, -6.977], [-4.563, 4.558, -6.934], [-7.598, 1.336, -6.898], [-1.509, 1.346, -6.872], [-4.562, 1.32, -6.861], [-3.023, 0.164, -5.028], [0.002, 0.162, -5.034], [-6.088, 0.162, -5.033], [-3.038, 2.77, -4.931], [0.0, 2.77, -4.931], [-6.076, 2.77, -4.931], [-1.519, 1.561, -4.864], [-7.596, 1.561, -4.864], [-4.557, 1.561, -4.864], [-3.038, 4.38, -4.054], [0.0, 4.38, -4.054], [-6.076, 4.38, -4.054], [-1.519, 4.423, -3.02], [-7.596, 4.423, -3.02], [-4.557, 4.423, -3.02], [-1.519, 1.426, -2.931], [-7.596, 1.426, -2.931], [-4.557, 1.426, -2.931], [0.0, 1.469, -1.897], [-6.076, 1.469, -1.897], [-3.038, 1.469, -1.897], [-1.519, 4.288, -1.087], [-7.596, 4.288, -1.087], [-4.557, 4.288, -1.087], [0.0, 3.079, -1.02], [-6.076, 3.079, -1.02], [-3.038, 3.079, -1.02], [0.0, 5.69, -0.913], [-6.076, 5.69, -0.913], [-3.038, 5.69, -0.913], [-1.519, 4.504, 0.913], [-7.596, 4.504, 0.913], [-4.557, 4.504, 0.913], [-1.519, 1.308, 1.02], [-7.596, 1.308, 1.02], [-4.557, 1.308, 1.02], [0.0, 0.099, 1.087], [-6.076, 0.099, 1.087], [-3.038, 0.099, 1.087], [-1.519, 2.918, 1.897], [-7.596, 2.918, 1.897], [-4.557, 2.918, 1.897], [0.0, 2.961, 2.931], [-6.076, 2.961, 2.931], [-3.038, 2.961, 2.931], [0.0, 5.772, 3.02], [-6.076, 5.772, 3.02], [-3.038, 5.772, 3.02], [-7.596, 0.006, 4.054], [-4.557, 0.006, 4.054], [-1.519, 0.006, 4.054], [0.0, 2.826, 4.864], [-6.076, 2.826, 4.864], [-3.038, 2.826, 4.864], [-7.596, 1.616, 4.931], [-4.557, 1.616, 4.931], [-1.519, 1.616, 4.931], [-7.613, 4.223, 5.03], [-4.565, 4.224, 5.037], [-1.506, 4.226, 5.038], [-3.03, 3.056, 6.855], [-6.111, 3.045, 6.861], [-9.103, 3.041, 6.886], [-6.115, 5.631, 6.931], [-3.032, 5.636, 6.94], [-9.113, 5.671, 6.99], [-4.573, 4.448, 7.042], [-1.51, 4.446, 7.05], [-7.622, 4.436, 7.052], [-2.989, 1.448, 7.786], [-6.112, 1.436, 7.782], [0.006, 1.463, 7.905], [-4.556, 1.423, 8.725], [-1.526, 1.562, 8.89], [-7.568, 1.463, 8.928], [-4.629, 4.29, 8.961], [-1.512, 4.385, 8.985], [-7.65, 4.324, 9.038], [-3.075, 4.346, 9.97], [-6.135, 4.17, 10.056], [-9.151, 4.513, 10.095], [-4.465, 1.418, 10.591], [-3.046, 0.168, 10.817], [-5.998, 2.525, 10.872], [-1.625, 1.537, 10.886], [-7.45, 1.291, 10.879], [-3.154, 2.756, 10.893], [-0.02, 0.406, 10.907], [-5.841, 0.015, 11.0], [-0.401, 3.049, 11.244], [-7.492, 4.326, 12.044], [-6.117, 5.238, 12.866], [-2.056, 1.311, 12.891], [-7.212, 1.232, 12.954], [-8.983, 3.732, 12.94], [-2.302, 1.061, 14.469], [-6.923, 1.427, 14.636], [-4.735, 5.681, 14.846], [-2.361, 4.317, 14.758], [-4.543, 2.644, 14.866], [-0.018, 5.54, 14.859], [-6.872, 3.919, 14.975], [-0.232, 2.603, 15.073], [-2.851, 2.691, 16.995], [-7.439, 5.631, 17.02], [-3.177, 5.493, 17.151], [-5.239, 1.407, 17.152], [-5.346, 4.018, 17.019], [-7.689, 2.628, 17.266], [-0.767, 4.276, 17.037], [-0.758, 0.989, 17.125], [-3.69, 1.266, 19.234], [-8.251, 1.098, 19.377], [-8.251, 4.313, 19.293], [-3.67, 3.914, 19.328], [-5.897, 5.577, 19.26], [-1.509, 5.559, 19.37], [-6.082, 2.674, 19.436], [-1.271, 2.663, 19.203], [-2.142, 3.959, 21.409], [-6.634, 4.217, 21.62], [-6.718, 1.067, 21.588], [-2.037, 1.38, 21.462], [-4.472, 2.632, 21.612], [0.276, 2.766, 21.56], [-4.288, 5.624, 21.403], [0.074, 5.423, 21.67]]}}, {"contact_face": "(001)", "contact_strains_percent": [-0.6, -5.0], "area_angstrom2": 70.6, "formula": "Ga62O93Pt55V21", "electron_barrier_eV": 0.58, "hole_barrier_eV": 3.6, "interface_energy_J_per_m2": 1.94, "k_mesh": [4, 4, 1], "largest_force_eV_per_angstrom": 0.12, "relaxation_settled": true, "thickest_mixed_layer_angstrom": 1.0, "contact_atoms": 76, "contact_atoms_over_3.6_angstrom_from_the_semiconductors": 55, "structure_from_the_learned_potential": {"lattice_angstrom": [[6.077, 5.808, 0.0], [-6.077, 5.808, 0.0], [4.752, 1.046, 39.888]], "species": ["Pt", "Pt", "Pt", "Pt", "Pt", "Pt", "Pt", "Pt", "Pt", "Pt", "V", "V", "V", "Pt", "V", "Pt", "Pt", "Pt", "Pt", "O", "O", "O", "Ga", "Ga", "O", "O", "V", "Ga", "Ga", "Ga", "Ga", "O", "O", "O", "O", "O", "O", "O", "O", "Ga", "Ga", "Ga", "Ga", "Ga", "Ga", "Ga", "Ga", "O", "O", "O", "O", "O", "O", "O", "O", "O", "O", "O", "O", "O", "O", "O", "O", "Ga", "Ga", "Ga", "Ga", "Ga", "Ga", "Ga", "Ga", "O", "O", "O", "O", "O", "O", "O", "O", "Ga", "Ga", "Ga", "Ga", "Ga", "Ga", "Ga", "Ga", "O", "O", "O", "O", "O", "O", "O", "O", "O", "O", "O", "O", "O", "O", "O", "O", "Ga", "Ga", "Ga", "Ga", "Ga", "Ga", "Ga", "Ga", "O", "O", "O", "O", "O", "O", "O", "O", "Ga", "Ga", "Ga", "Ga", "Ga", "Ga", "Ga", "Ga", "O", "O", "O", "O", "O", "O", "O", "O", "O", "O", "O", "O", "O", "O", "O", "O", "Ga", "Ga", "Ga", "Ga", "Ga", "Ga", "Ga", "Ga", "O", "O", "O", "O", "O", "O", "O", "O", "Ga", "Ga", "Ga", "Ga", "Ga", "Ga", "O", "Ga", "O", "O", "Ga", "O", "O", "O", "O", "O", "V", "Pt", "Pt", "Pt", "Pt", "Pt", "Pt", "Pt", "Pt", "Pt", "Pt", "V", "V", "V", "V", "V", "Pt", "Pt", "Pt", "Pt", "Pt", "Pt", "Pt", "Pt", "Pt", "Pt", "V", "V", "V", "V", "V", "Pt", "Pt", "Pt", "Pt", "Pt", "Pt", "Pt", "Pt", "Pt", "Pt", "Pt", "Pt", "Pt", "Pt", "Pt", "V", "V", "V", "V", "V", "Pt", "Pt", "Pt", "Pt", "Pt"], "cartesian_positions_angstrom": [[-1.624, 7.919, -14.749], [-1.569, 2.142, -14.702], [5.692, 5.613, -14.65], [2.08, 6.778, -14.641], [-0.374, 5.608, -14.617], [0.881, 9.076, -14.614], [-4.017, 6.75, -14.527], [0.834, 3.266, -14.515], [3.247, 4.45, -14.497], [-2.792, 4.444, -14.511], [-4.605, 4.906, -12.793], [-1.075, 3.873, -12.775], [2.668, 2.625, -12.699], [-0.806, 9.477, -12.638], [0.863, 7.512, -12.457], [3.601, 6.938, -12.4], [1.251, 4.962, -12.365], [-1.448, 6.71, -12.288], [0.313, 1.282, -12.259], [-4.068, 4.464, -11.146], [2.57, 2.709, -10.842], [-1.447, 3.914, -10.85], [3.002, 8.648, -10.777], [0.525, 3.178, -10.731], [-1.332, 10.112, -10.759], [1.244, 7.768, -10.724], [-1.818, 8.561, -10.222], [4.552, 6.118, -10.238], [-4.652, 6.07, -10.191], [1.52, 5.907, -10.131], [-1.534, 5.696, -10.106], [-3.09, 6.009, -9.11], [3.043, 5.916, -9.065], [-0.046, 0.14, -9.054], [-0.006, 5.77, -9.038], [-3.032, 2.92, -8.914], [0.162, 2.92, -8.91], [-0.244, 8.628, -8.799], [-2.827, 8.791, -8.607], [1.42, 8.731, -7.997], [-1.465, 2.952, -7.909], [1.622, 2.966, -7.769], [-1.426, 8.812, -7.405], [-3.065, 5.739, -7.093], [3.033, 5.836, -7.091], [0.015, 0.011, -7.09], [0.013, 5.766, -7.069], [-4.591, 4.546, -7.122], [-1.524, 4.566, -7.087], [1.547, 4.583, -6.96], [1.502, 7.185, -6.938], [4.58, 7.209, -6.924], [-4.539, 7.158, -6.89], [4.574, 4.682, -6.815], [-1.518, 7.092, -6.804], [-3.061, 5.939, -5.084], [0.028, 0.173, -5.06], [0.018, 5.957, -5.064], [3.028, 5.992, -5.062], [-3.038, 8.578, -4.931], [0.0, 2.77, -4.931], [0.0, 8.578, -4.931], [3.038, 8.578, -4.931], [-1.519, 7.369, -4.864], [1.519, 1.561, -4.864], [1.519, 7.369, -4.864], [-1.519, 1.561, -4.864], [-3.038, 4.38, -4.054], [0.0, 10.188, -4.054], [0.0, 4.38, -4.054], [3.038, 4.38, -4.054], [-1.519, 4.423, -3.02], [-4.557, 4.423, -3.02], [1.519, 4.423, -3.02], [4.557, 4.423, -3.02], [-1.519, 7.234, -2.931], [-4.557, 7.234, -2.931], [1.519, 7.234, -2.931], [4.557, 7.234, -2.931], [0.0, 7.276, -1.897], [-3.038, 7.276, -1.897], [3.038, 7.276, -1.897], [0.0, 1.469, -1.897], [-1.519, 4.288, -1.087], [1.519, 10.096, -1.087], [1.519, 4.288, -1.087], [-1.519, 10.096, -1.087], [0.0, 3.079, -1.02], [-3.038, 3.079, -1.02], [3.038, 3.079, -1.02], [0.0, 8.886, -1.02], [0.0, 5.69, -0.913], [-3.038, 5.69, -0.913], [3.038, 5.69, -0.913], [0.0, 11.498, -0.913], [-1.519, 4.504, 0.913], [-4.557, 4.504, 0.913], [1.519, 4.504, 0.913], [4.557, 4.504, 0.913], [-1.519, 7.116, 1.02], [-4.557, 7.116, 1.02], [1.519, 7.116, 1.02], [4.557, 7.116, 1.02], [0.0, 5.907, 1.087], [-3.038, 5.907, 1.087], [3.038, 5.907, 1.087], [0.0, 0.099, 1.087], [-1.519, 2.918, 1.897], [1.519, 8.726, 1.897], [1.519, 2.918, 1.897], [-1.519, 8.726, 1.897], [0.0, 2.961, 2.931], [-3.038, 2.961, 2.931], [3.038, 2.961, 2.931], [0.0, 8.769, 2.931], [0.0, 5.772, 3.02], [-3.038, 5.772, 3.02], [3.038, 5.772, 3.02], [0.0, 11.58, 3.02], [1.519, 5.814, 4.054], [-1.519, 5.814, 4.054], [4.557, 5.814, 4.054], [-4.557, 5.814, 4.054], [0.0, 2.826, 4.864], [3.038, 8.634, 4.864], [-3.038, 8.634, 4.864], [0.0, 8.634, 4.864], [1.519, 1.616, 4.931], [-1.519, 1.616, 4.931], [-1.519, 7.424, 4.931], [1.519, 7.424, 4.931], [1.519, 4.234, 5.068], [-1.52, 4.233, 5.063], [-1.519, 10.043, 5.069], [1.52, 10.042, 5.064], [3.038, 3.056, 6.89], [0.001, 8.854, 6.892], [-0.001, 3.043, 6.897], [-3.038, 3.036, 6.896], [0.007, 5.648, 6.998], [-3.042, 5.632, 7.02], [-0.007, 11.457, 7.01], [3.039, 5.649, 7.03], [-4.568, 4.438, 7.032], [-1.513, 4.438, 7.027], [4.556, 4.445, 7.053], [1.52, 4.443, 7.05], [-3.041, 7.271, 7.822], [0.012, 7.264, 7.839], [-0.008, 1.457, 7.858], [3.042, 7.268, 7.87], [-4.551, 7.294, 8.88], [-1.52, 7.296, 8.866], [1.519, 7.313, 8.92], [-1.521, 1.496, 8.932], [1.502, 10.095, 9.005], [-1.509, 4.305, 8.99], [-1.512, 10.139, 9.042], [1.514, 4.334, 9.033], [-3.039, 4.464, 9.943], [3.036, 4.36, 10.049], [-0.012, 4.303, 10.054], [0.007, 10.106, 10.076], [-4.547, 7.269, 10.798], [-1.526, 7.251, 10.773], [3.02, 6.038, 10.925], [1.419, 7.149, 10.819], [-3.04, 6.017, 10.926], [0.058, 0.121, 10.96], [4.646, 7.151, 10.841], [0.008, 2.692, 10.982], [-0.053, 5.93, 10.951], [-3.027, 8.564, 11.007], [-0.007, 8.488, 11.008], [3.093, 8.712, 11.074], [-2.905, 3.131, 12.893], [2.278, 5.724, 13.602], [-1.568, 1.335, 13.771], [-2.031, 6.589, 13.702], [3.137, 3.241, 13.62], [-0.752, 3.917, 13.809], [1.037, 1.716, 13.799], [-0.7, 10.386, 13.746], [-4.145, 4.985, 13.79], [0.999, 8.204, 13.733], [0.125, 6.067, 15.136], [-1.244, 8.47, 15.334], [1.532, 3.763, 15.331], [-2.29, 4.872, 15.481], [2.527, 7.232, 15.47], [0.161, 0.177, 15.524], [-2.9, 3.16, 17.19], [1.985, 5.492, 17.245], [0.77, 2.02, 17.159], [-0.489, 10.115, 17.268], [-1.714, 6.649, 17.231], [-0.462, 4.306, 17.284], [4.41, 6.657, 17.158], [3.177, 3.168, 17.206], [-4.129, 5.474, 17.246], [0.735, 7.83, 17.274], [-3.504, 7.219, 19.253], [1.329, 9.54, 19.268], [0.138, 6.066, 19.285], [-1.059, 2.594, 19.252], [3.774, 4.917, 19.258], [-2.307, 4.891, 19.255], [2.594, 7.251, 19.246], [1.377, 3.732, 19.251], [0.125, 0.289, 19.241], [-1.108, 8.376, 19.267], [-4.12, 5.48, 21.222], [0.746, 7.813, 21.253], [-0.468, 4.325, 21.241], [4.388, 6.644, 21.238], [3.177, 3.165, 21.259], [-1.687, 6.644, 21.291], [-2.901, 3.162, 21.305], [1.953, 5.488, 21.27], [0.747, 2.0, 21.281], [-0.47, 10.133, 21.271], [1.367, 3.743, 23.259], [0.133, 0.25, 23.285], [-1.094, 8.38, 23.272], [-2.304, 4.909, 23.253], [2.569, 7.236, 23.252], [-3.538, 7.184, 23.27], [1.289, 9.581, 23.294], [0.161, 6.074, 23.285], [-1.052, 2.578, 23.263], [3.782, 4.938, 23.267]]}, "structure_relaxed_in_r2scan": {"lattice_angstrom": [[6.077, 5.808, 0.0], [-6.077, 5.808, 0.0], [4.751, 1.006, 39.869]], "species": ["Pt", "Pt", "Pt", "Pt", "Pt", "Pt", "Pt", "Pt", "Pt", "Pt", "V", "V", "V", "Pt", "V", "Pt", "Pt", "Pt", "Pt", "O", "O", "O", "Ga", "Ga", "O", "O", "V", "Ga", "Ga", "Ga", "Ga", "O", "O", "O", "O", "O", "O", "O", "O", "Ga", "Ga", "Ga", "Ga", "Ga", "Ga", "Ga", "Ga", "O", "O", "O", "O", "O", "O", "O", "O", "O", "O", "O", "O", "O", "O", "O", "O", "Ga", "Ga", "Ga", "Ga", "Ga", "Ga", "Ga", "Ga", "O", "O", "O", "O", "O", "O", "O", "O", "Ga", "Ga", "Ga", "Ga", "Ga", "Ga", "Ga", "Ga", "O", "O", "O", "O", "O", "O", "O", "O", "O", "O", "O", "O", "O", "O", "O", "O", "Ga", "Ga", "Ga", "Ga", "Ga", "Ga", "Ga", "Ga", "O", "O", "O", "O", "O", "O", "O", "O", "Ga", "Ga", "Ga", "Ga", "Ga", "Ga", "Ga", "Ga", "O", "O", "O", "O", "O", "O", "O", "O", "O", "O", "O", "O", "O", "O", "O", "O", "Ga", "Ga", "Ga", "Ga", "Ga", "Ga", "Ga", "Ga", "O", "O", "O", "O", "O", "O", "O", "O", "Ga", "Ga", "Ga", "Ga", "Ga", "Ga", "O", "Ga", "O", "O", "Ga", "O", "O", "O", "O", "O", "V", "Pt", "Pt", "Pt", "Pt", "Pt", "Pt", "Pt", "Pt", "Pt", "Pt", "V", "V", "V", "V", "V", "Pt", "Pt", "Pt", "Pt", "Pt", "Pt", "Pt", "Pt", "Pt", "Pt", "V", "V", "V", "V", "V", "Pt", "Pt", "Pt", "Pt", "Pt", "Pt", "Pt", "Pt", "Pt", "Pt", "Pt", "Pt", "Pt", "Pt", "Pt", "V", "V", "V", "V", "V", "Pt", "Pt", "Pt", "Pt", "Pt"], "cartesian_positions_angstrom": [[-1.598, 7.969, -14.744], [-1.55, 2.185, -14.644], [5.714, 5.642, -14.602], [2.104, 6.813, -14.614], [-0.349, 5.648, -14.563], [0.936, 9.111, -14.582], [-3.982, 6.776, -14.547], [0.852, 3.29, -14.509], [3.275, 4.48, -14.476], [-2.764, 4.479, -14.506], [-4.596, 4.937, -12.794], [-1.031, 3.935, -12.737], [2.657, 2.657, -12.721], [-0.768, 9.449, -12.609], [0.825, 7.485, -12.461], [3.632, 6.869, -12.369], [1.286, 4.972, -12.356], [-1.515, 6.722, -12.289], [0.357, 1.322, -12.262], [-4.064, 4.453, -11.165], [2.621, 2.788, -10.853], [-1.456, 3.926, -10.839], [3.012, 8.627, -10.798], [0.556, 3.189, -10.72], [-1.233, 10.103, -10.727], [1.249, 7.753, -10.733], [-1.794, 8.567, -10.211], [4.519, 6.096, -10.203], [-4.674, 6.063, -10.201], [1.497, 5.911, -10.115], [-1.554, 5.719, -10.105], [-3.122, 5.974, -9.081], [3.016, 5.871, -9.017], [-0.06, 0.164, -9.021], [-0.026, 5.776, -9.006], [-3.021, 2.899, -8.906], [0.17, 2.938, -8.886], [-0.212, 8.624, -8.774], [-2.82, 8.752, -8.598], [1.444, 8.725, -7.983], [-1.456, 2.947, -7.913], [1.632, 2.958, -7.759], [-1.414, 8.801, -7.415], [-3.07, 5.732, -7.102], [3.027, 5.822, -7.075], [0.008, 0.004, -7.091], [0.007, 5.753, -7.066], [-4.594, 4.539, -7.094], [-1.531, 4.554, -7.061], [1.541, 4.57, -6.93], [1.505, 7.174, -6.907], [4.575, 7.202, -6.903], [-4.542, 7.148, -6.865], [4.568, 4.666, -6.8], [-1.518, 7.085, -6.785], [-3.062, 5.946, -5.06], [0.024, 0.176, -5.036], [0.016, 5.962, -5.04], [3.029, 5.995, -5.031], [-3.038, 8.578, -4.931], [0.0, 2.77, -4.931], [0.0, 8.578, -4.931], [3.038, 8.578, -4.931], [-1.519, 7.369, -4.864], [1.519, 1.561, -4.864], [1.519, 7.369, -4.864], [-1.519, 1.561, -4.864], [-3.038, 4.38, -4.054], [0.0, 10.188, -4.054], [0.0, 4.38, -4.054], [3.038, 4.38, -4.054], [-1.519, 4.423, -3.02], [-4.557, 4.423, -3.02], [1.519, 4.423, -3.02], [4.557, 4.423, -3.02], [-1.519, 7.234, -2.931], [-4.557, 7.234, -2.931], [1.519, 7.234, -2.931], [4.557, 7.234, -2.931], [0.0, 7.276, -1.897], [-3.038, 7.276, -1.897], [3.038, 7.276, -1.897], [0.0, 1.469, -1.897], [-1.519, 4.288, -1.087], [1.519, 10.096, -1.087], [1.519, 4.288, -1.087], [-1.519, 10.096, -1.087], [0.0, 3.079, -1.02], [-3.038, 3.079, -1.02], [3.038, 3.079, -1.02], [0.0, 8.886, -1.02], [0.0, 5.69, -0.913], [-3.038, 5.69, -0.913], [3.038, 5.69, -0.913], [0.0, 11.498, -0.913], [-1.519, 4.504, 0.913], [-4.557, 4.504, 0.913], [1.519, 4.504, 0.913], [4.557, 4.504, 0.913], [-1.519, 7.116, 1.02], [-4.557, 7.116, 1.02], [1.519, 7.116, 1.02], [4.557, 7.116, 1.02], [0.0, 5.907, 1.087], [-3.038, 5.907, 1.087], [3.038, 5.907, 1.087], [0.0, 0.099, 1.087], [-1.519, 2.918, 1.897], [1.519, 8.726, 1.897], [1.519, 2.918, 1.897], [-1.519, 8.726, 1.897], [0.0, 2.961, 2.931], [-3.038, 2.961, 2.931], [3.038, 2.961, 2.931], [0.0, 8.769, 2.931], [0.0, 5.772, 3.02], [-3.038, 5.772, 3.02], [3.038, 5.772, 3.02], [0.0, 11.58, 3.02], [1.519, 5.814, 4.054], [-1.519, 5.814, 4.054], [4.557, 5.814, 4.054], [-4.557, 5.814, 4.054], [0.0, 2.826, 4.864], [3.038, 8.634, 4.864], [-3.038, 8.634, 4.864], [0.0, 8.634, 4.864], [1.519, 1.616, 4.931], [-1.519, 1.616, 4.931], [-1.519, 7.424, 4.931], [1.519, 7.424, 4.931], [1.517, 4.23, 5.042], [-1.524, 4.227, 5.039], [-1.52, 10.039, 5.043], [1.521, 10.036, 5.041], [3.039, 3.055, 6.863], [0.001, 8.851, 6.87], [-0.002, 3.035, 6.875], [-3.036, 3.034, 6.874], [0.008, 5.655, 6.974], [-3.04, 5.632, 6.976], [-0.006, 11.466, 6.985], [3.038, 5.661, 7.012], [-4.568, 4.437, 7.031], [-1.509, 4.436, 7.028], [4.557, 4.453, 7.05], [1.52, 4.448, 7.048], [-3.045, 7.264, 7.811], [0.016, 7.263, 7.853], [-0.016, 1.455, 7.877], [3.042, 7.272, 7.901], [-4.545, 7.293, 8.864], [-1.529, 7.3, 8.841], [1.515, 7.31, 8.924], [-1.52, 1.481, 8.945], [1.511, 10.115, 8.969], [-1.514, 4.312, 8.959], [-1.509, 10.14, 9.0], [1.51, 4.325, 8.993], [-3.036, 4.478, 9.933], [3.036, 4.365, 10.02], [-0.014, 4.296, 10.036], [0.013, 10.111, 10.045], [-4.539, 7.271, 10.802], [-1.531, 7.258, 10.764], [3.01, 6.033, 10.872], [1.4, 7.141, 10.866], [-3.036, 6.042, 10.879], [0.069, 0.104, 10.949], [4.658, 7.132, 10.904], [0.03, 2.686, 10.941], [-0.069, 5.919, 10.91], [-3.024, 8.584, 10.986], [-0.033, 8.495, 10.952], [3.079, 8.749, 11.051], [-2.938, 3.103, 12.855], [2.304, 5.73, 13.537], [-1.545, 1.32, 13.7], [-1.975, 6.6, 13.638], [3.168, 3.247, 13.628], [-0.761, 3.892, 13.734], [1.042, 1.726, 13.753], [-0.618, 10.367, 13.731], [-4.076, 4.994, 13.777], [0.998, 8.152, 13.664], [0.149, 6.008, 15.08], [-1.198, 8.46, 15.301], [1.507, 3.744, 15.303], [-2.238, 4.845, 15.472], [2.534, 7.194, 15.46], [0.185, 0.197, 15.506], [-2.88, 3.149, 17.138], [2.0, 5.47, 17.19], [0.798, 2.005, 17.15], [-0.476, 10.115, 17.204], [-1.695, 6.651, 17.153], [-0.445, 4.282, 17.234], [4.421, 6.65, 17.112], [3.194, 3.159, 17.167], [-4.1, 5.465, 17.19], [0.762, 7.842, 17.178], [-3.481, 7.212, 19.196], [1.346, 9.541, 19.206], [0.161, 6.062, 19.234], [-1.047, 2.57, 19.204], [3.793, 4.905, 19.21], [-2.287, 4.883, 19.219], [2.611, 7.252, 19.208], [1.39, 3.728, 19.224], [0.148, 0.27, 19.207], [-1.07, 8.363, 19.217], [-4.095, 5.479, 21.207], [0.763, 7.803, 21.228], [-0.454, 4.32, 21.205], [4.405, 6.633, 21.216], [3.203, 3.157, 21.23], [-1.667, 6.64, 21.258], [-2.884, 3.151, 21.28], [1.972, 5.479, 21.237], [0.764, 1.994, 21.26], [-0.45, 10.126, 21.248], [1.402, 3.728, 23.269], [0.152, 0.246, 23.268], [-1.081, 8.368, 23.268], [-2.301, 4.905, 23.242], [2.576, 7.229, 23.242], [-3.503, 7.179, 23.279], [1.315, 9.585, 23.289], [0.167, 6.055, 23.272], [-1.023, 2.575, 23.265], [3.798, 4.938, 23.272]]}}], "notes_on_the_results": {"notes": ["in cell 2 one or more of the contact's atoms have at least four O neighbours, as in their oxide, which the mixed layer's thickness can miss; the barrier is that of this reacted interface", "the search could add or remove atoms at the chemical potentials given, as if from a reservoir, and the interface energy includes what that gained; had the two crystals been their only source, with pure elements left over, the same cells would give 2.10 J/m², or less if those elements reacted in turn", "the valence edge is the highest level on the k-mesh, without spin–orbit coupling, so the gap and the hole barrier may be a little over this method's converged values"]}, "run_times": ["structure search with the learned potential PET-MAD, 2 runs (171 to 231 atoms): 994 to 1,118 s each on 16 vCPUs (AMD EPYC).", "r²SCAN relaxation, 2 runs (171 to 231 atoms): 417 to 748 s each on 16 vCPUs (AMD EPYC).", "r²SCAN single point (171 atoms): 1,544 s on 16 vCPUs (AMD EPYC).", "r²SCAN single point (231 atoms): 315 s on 60 vCPUs (AMD EPYC)."]}